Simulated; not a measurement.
{"formula": "TlErS2", "space_group": "R-3m", "property": "Seebeck coefficient against doping and temperature", "of": {"carriers": "electrons"}, "method": {"name": "Boltzmann equation at a constant relaxation time, on HSE06's bands without spin–orbit coupling, as our own script fitted them to its levels and r²SCAN's", "program": "Our DFT code and BoltzTraP2 26.3.1", "known_error": "In our only tests with gaps over 1 eV in r²SCAN, on three oxides and TiCoSb, whose gaps reach 2.2 eV, it fell short of all 14 measured coefficients, typically by a third. Those tests were with spin–orbit coupling."}, "notes": ["BoltzTraP2 interpolated the bands from 232 k-points that symmetry leaves distinct, and misses further points near the edges by about 1 meV.", "Each mass is that of one parabolic band with as many electrons and the same conductivity or Seebeck coefficient.", "The values without an axis are for grains of all orientations side by side.", "While one sign of carrier conducts, the coefficient depends on how the relaxation time changes with energy, and not on its length. The second set of values has scattering in proportion to the density of states, which in doped crystals missed measurements by more, nearly always falling short, and sometimes had the wrong sign.", "The highest power factor is sought among the dopings of 10¹⁷ to 10²¹ per cm³ that give the coefficient the carriers' own sign, and leave the Fermi level within 0.5 eV of the gap.", "Doping only moves the Fermi level in the static crystal's bands, which is crude at 10²¹ per cm³. Phonon drag and polarons are left out, and whether the crystal can be so doped or so heated isn't calculated.", "The remaining notes are on the crystal's structure and ground state.", "Er is calculated as trivalent, with its 4f electrons held in the core, so their moment and levels are left out. Its PAW file is pslibrary's, regenerated with an added f projector that was set by agreement with VASP.", "The gap in r²SCAN+rVV10 is typically 20 to 30% too narrow, by our tests.", "With spin–orbit coupling a gap in r²SCAN+rVV10 is usually too narrow, so it needn't be nearer the real one than the gap without.", "The ground state's values with spin–orbit coupling are our DFT code's without it, plus the changes that VASP finds in r²SCAN, since our DFT code can't add it with our PAW files that hold 4f electrons in the core."], "caution": "Some of these results are doubtful; see the notes after them.", "values": {"net_doping_per_cm3": [1e+18, 1e+19, 1e+20, 1e+21], "seebeck_coefficient_microvolt_per_K": {"300 K": [-574, -376, -187, -51], "600 K": [-659, -461, -265, -96], "900 K": [-709, -510, -314, -134]}, "seebeck_coefficient_with_scattering_by_density_of_states_microvolt_per_K": {"300 K": [-534, -337, -155, -36], "600 K": [-620, -422, -229, -65], "900 K": [-665, -467, -271, -88]}, "seebeck_coefficient_by_axis_microvolt_per_K": {"a": {"300 K": [-580, -383, -192, -55], "600 K": [-667, -469, -274, -104], "900 K": [-721, -523, -326, -148]}, "c": {"300 K": [-567, -369, -179, -45], "600 K": [-647, -449, -254, -81], "900 K": [-689, -491, -294, -107]}}, "conductivity_over_relaxation_time_1e18_per_ohm_m_s": {"300 K": [0.034, 0.34, 3.4, 37], "600 K": [0.035, 0.35, 3.5, 37], "900 K": [0.036, 0.36, 3.6, 36]}, "conductivity_over_relaxation_time_by_axis_1e18_per_ohm_m_s": {"a": {"300 K": [0.028, 0.28, 2.9, 34], "600 K": [0.031, 0.31, 3.1, 35], "900 K": [0.033, 0.33, 3.3, 35]}, "c": {"300 K": [0.046, 0.46, 4.5, 42], "600 K": [0.044, 0.44, 4.4, 40], "900 K": [0.042, 0.42, 4.1, 37]}}, "fermi_level_above_the_conduction_band_bottom_eV": {"300 K": [-0.11, -0.05, 0.03, 0.21], "600 K": [-0.27, -0.15, -0.02, 0.2], "900 K": [-0.45, -0.27, -0.08, 0.18]}, "conductivity_mass_in_electron_masses": {"300 K": [0.83, 0.83, 0.82, 0.76], "600 K": [0.8, 0.8, 0.79, 0.77], "900 K": [0.79, 0.79, 0.79, 0.79]}, "seebeck_mass_in_electron_masses": {"300 K": [1.9, 1.9, 1.8, 1.7], "600 K": [1.8, 1.8, 1.8, 1.7], "900 K": [1.8, 1.8, 1.8, 1.7]}, "highest_power_factor_over_relaxation_time_1e10_W_per_m_K2_s": {"300 K": 13, "600 K": 36, "900 K": 64}, "doping_at_that_power_factor_per_cm3": {"300 K": 2e+20, "600 K": 5e+20, "900 K": 9e+20}, "seebeck_coefficient_at_that_power_factor_microvolt_per_K": {"300 K": -128, "600 K": -135, "900 K": -139}, "gap_of_these_bands_eV": 1.92}, "structure": {"cell": {"a": 3.945, "c": 22.391}, "sites": [["Tl", "3a", 0, 0, 0], ["Er", "3b", 0, 0, 0.5], ["S", "6c", 0, 0, 0.2326]], "relaxed_in": "r²SCAN+rVV10", "starting_structure": "a measured one from the Crystallography Open Database"}, "ground_state": {"method": "r²SCAN+rVV10", "program": "our DFT code", "energy_above_hull_meV_per_atom": 0, "magnetic_order_without_4f_moments": "none"}, "notes_on_the_results": {"notes": ["The bands are r²SCAN's, corrected by a fit to HSE06's own levels at 58 k-points. Near the edges the fit misses a point that is left out of it by about 1 meV, on average.", "The bands have a gap of 1.92 eV, against a gap of 1.64 eV in r²SCAN. The 4f electrons of Er are held in the core. That leaves out their moments, which would scatter the carriers, and their levels, which may lie in the gap and trap them.", "Within 0.3 eV of their bottom, the conduction bands have minima at the zone-boundary point k = (0, 0.5, 1) (3 valleys). Here k is in the reciprocal axes of the conventional cell. Valleys with a barrier of under 15 meV between them count as one.", "These bands leave out spin–orbit coupling, which our DFT code can't give with the PAW files that we made to hold 4f in the core. It would change the coefficient wherever it splits or moves a band's edge. In VASP's r²SCAN, the bands have a gap of 1.53 eV with it, and a gap of 1.65 eV without.", "The remaining notes are on the crystal's structure and ground state.", "The ground state's band edges weren't searched for again with spin–orbit coupling, so its gap with that may be too wide."]}, "run_times": {"this_property": ["Our DFT code, r²SCAN single point, 2 runs (4 atoms): 5 s (100 k-points) and 7 s (400 k-points) on 4 vCPUs (AMD EPYC).", "Our DFT code, r²SCAN single point with band energies, 10 runs (4 atoms, 100 k-points): from 4 s (bands at 10 k-points) to 10 s (bands at 125 k-points) on 4 vCPUs (AMD EPYC), summing to 63 s.", "Gaussian-process model of a hybrid's correction to the bands, 3 runs: 1 to 2 s each on 4 vCPUs (Intel Xeon), summing to 4 s.", "Our DFT code, HSE06 single point with band energies, 2 runs (4 atoms, 50 k-points, light settings): 47 s (bands at 20 k-points) and 68 s (bands at 28 k-points) on 16 vCPUs (AMD EPYC).", "BoltzTraP2, band interpolation and Boltzmann transport (4 atoms, 3 bands, 232 irreducible k-points): 12 s on 4 vCPUs (Intel Xeon).", "BoltzTraP2, band interpolation and search for valleys (4 atoms, 3 bands, 232 irreducible k-points): 10 s on 4 vCPUs (Intel Xeon).", "Together these used 37 vCPU-minutes."]}}